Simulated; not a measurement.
{"formula": "AgSnSeF", "space_group": "P4/nmm", "property": "Seebeck coefficient against doping and temperature", "of": {"carriers": "electrons"}, "method": {"name": "Boltzmann equation at a constant relaxation time, on HSE06's bands with spin–orbit coupling, as our own script fitted them to its levels and r²SCAN's", "program": "The DFT code and BoltzTraP2 26.3.1", "known_error": "In our only tests with gaps over 1 eV in r²SCAN, on three oxides and TiCoSb, whose gaps reach 2.2 eV, it fell short of all 14 measured coefficients, typically by a third. Our checks add no k-points between the lines that a note describes, so a value can occasionally be off by several times what they show, above all where many bands cross near an edge, as in a supercell."}, "notes": ["Each mass is that of one parabolic band with as many electrons and the same conductivity or Seebeck coefficient.", "The values without an axis are for grains of all orientations side by side.", "While one sign of carrier conducts, the coefficient depends on how the relaxation time changes with energy, and not on its length. The second set of values has scattering in proportion to the density of states, which in doped crystals missed measurements by more, nearly always falling short, and sometimes had the wrong sign.", "The highest power factor is sought among the dopings of 10¹⁷ to 10²¹ per cm³ that give the coefficient the carriers' own sign, and leave the Fermi level within 0.5 eV of the gap.", "Doping only moves the Fermi level in the static crystal's bands, which is crude at 10²¹ per cm³. Phonon drag and polarons are left out, and whether the crystal can be so doped or so heated isn't calculated.", "The remaining notes are on the crystal's structure and ground state.", "r²SCAN puts Cu's and Ag's filled d levels too high, so such a compound's gap is typically 0.6 to 1.1 eV too narrow, and can close."], "structure": {"origin_choice": 2, "cell": {"a": 4.059, "c": 9.476}, "sites": [["Ag", "2a", 0.75, 0.25, 0], ["Sn", "2c", 0.25, 0.25, 0.3452], ["Se", "2c", 0.25, 0.25, 0.7984], ["F", "2b", 0.75, 0.25, 0.5]], "relaxed_in": "r²SCAN", "starting_structure": "a calculated one from the Open Quantum Materials Database"}, "values": {"net_doping_per_cm3": [1e+18, 1e+19, 1e+20, 1e+21], "seebeck_coefficient_microvolt_per_K": {"300 K": [-576, -380, -197, -63], "600 K": [-676, -478, -284, -111], "900 K": [-725, -527, -330, -144]}, "seebeck_coefficient_with_scattering_by_density_of_states_microvolt_per_K": {"300 K": [-495, -301, -134, -40], "600 K": [-609, -412, -223, -76], "900 K": [-669, -471, -277, -106]}, "seebeck_coefficient_by_axis_microvolt_per_K": {"a": {"300 K": [-587, -390, -205, -65], "600 K": [-683, -485, -290, -113], "900 K": [-728, -531, -334, -145]}, "c": {"300 K": [-548, -352, -173, -54], "600 K": [-653, -455, -263, -103], "900 K": [-711, -513, -318, -141]}}, "conductivity_over_relaxation_time_1e18_per_ohm_m_s": {"300 K": [0.078, 0.78, 7.6, 67], "600 K": [0.071, 0.71, 7.0, 63], "900 K": [0.065, 0.65, 6.4, 58]}, "conductivity_over_relaxation_time_by_axis_1e18_per_ohm_m_s": {"a": {"300 K": [0.085, 0.85, 8.6, 82], "600 K": [0.083, 0.83, 8.2, 77], "900 K": [0.077, 0.77, 7.7, 71]}, "c": {"300 K": [0.066, 0.65, 5.8, 38], "600 K": [0.048, 0.48, 4.6, 36], "900 K": [0.04, 0.4, 3.9, 33]}}, "undoped_seebeck_coefficient_microvolt_per_K": {"900 K": -153}, "undoped_seebeck_coefficient_with_scattering_by_density_of_states_microvolt_per_K": {"900 K": -230}, "undoped_seebeck_coefficient_by_axis_microvolt_per_K": {"a": {"900 K": -35}, "c": {"900 K": -1001}}, "undoped_conductivity_over_relaxation_time_1e18_per_ohm_m_s": {"900 K": 0.002}, "undoped_conductivity_over_relaxation_time_by_axis_1e18_per_ohm_m_s": {"a": {"900 K": 0.0026}, "c": {"900 K": 0.00073}}, "undoped_carriers_of_each_sign_per_cm3": {"900 K": 1.8e+16}, "fermi_level_above_the_conduction_band_bottom_eV": {"300 K": [-0.1, -0.04, 0.03, 0.17], "600 K": [-0.27, -0.15, -0.02, 0.16], "900 K": [-0.46, -0.28, -0.1, 0.13]}, "conductivity_mass_in_electron_masses": {"300 K": [0.36, 0.36, 0.37, 0.42], "600 K": [0.4, 0.4, 0.4, 0.45], "900 K": [0.43, 0.43, 0.44, 0.48]}, "seebeck_mass_in_electron_masses": {"300 K": [1.9, 1.9, 2.0, 2.1], "600 K": [2.1, 2.1, 2.1, 2.0], "900 K": [2.0, 2.0, 2.0, 1.9]}, "highest_power_factor_over_relaxation_time_1e10_W_per_m_K2_s": {"300 K": 34, "600 K": 84, "900 K": 120}, "doping_at_that_power_factor_per_cm3": {"300 K": 3e+20, "600 K": 5e+20, "900 K": 7e+20}, "seebeck_coefficient_at_that_power_factor_microvolt_per_K": {"300 K": -126, "600 K": -153, "900 K": -168}, "gap_of_these_bands_eV": 1.6}, "ground_state": {"method": "r²SCAN", "program": "dft", "energy_above_hull_meV_per_atom": 88, "magnetic_order": "none"}, "notes_on_the_results": {"notes": ["The bands are r²SCAN's, corrected by a fit to HSE06's own levels at 40 k-points. Near the edges the fit misses a point that is left out of it by about 3 meV, on average.", "The bands have a gap of 1.60 eV, against a gap of 1.20 eV in r²SCAN with spin–orbit coupling.", "Within 0.3 eV of their bottom, the conduction bands have minima at a point near k = (0.34, 0.33, 0.5) (4 valleys), at Γ (one valley, 0.01 eV higher) and at a point near k = (0.35, 0, 0.5) (4 valleys, 0.03 eV higher). Here k is in the reciprocal axes of the conventional cell. Valleys with a barrier of under 15 meV between them count as one. Where two bands cross, the interpolation can make the crossing look like a valley.", "The sums count the calculated bands' states within 1.2 eV of the band edges, with BoltzTraP2's limit on the Fermi function's argument (fd._FD_XMAX) set to 60. For the second set, our script finds the mean squared velocity at each energy in bins of 0.005 meV, on up to eight randomly shifted k-meshes.", "BoltzTraP2 interpolated the bands from 1,735 k-points that symmetry leaves distinct, and misses further points near the edges by about 1 meV. The crystal's lattice planes lie up to 9.5 Å apart, so each k-point near a band edge was put on a line of 16 across the zone, at right angles to those planes. As a check, the sums were repeated with lines of half as many, and with a Fourier series that is smoother from one line to the next, each time with other random shifts. That changes the given tables of Seebeck coefficients and conductivities by 1% or less, with a coefficient's size taken as at least 86 μV/K and at most 500.", "The undoped values hang on the gap, and the coefficient above all on the assumption that electrons and holes have the same relaxation time. At 900 K they hold only for a perfect crystal, since a real one's defects can outnumber so few carriers. At 300 and 600 K so few carriers cross the gap that they aren't given."]}, "run_times": {"this_property": ["r²SCAN+SOC single point with band energies, 8 runs (8 atoms, 64 k-points): from 11 s (bands at 38 k-points) to 34 s (bands at 87 k-points) on 16 vCPUs (Intel Xeon), summing to 2.5 min.", "r²SCAN+SOC single point with band energies, 2 runs (8 atoms, 64 k-points): 15 s (bands at 10 k-points) and 21 s (bands at 16 k-points) on 4 vCPUs (Intel Xeon).", "Gaussian-process model of a hybrid's correction to the bands, 3 runs: 2 s each on 4 vCPUs, summing to 6 s.", "HSE06+SOC single point with band energies, 2 runs (8 atoms, 32 k-points, light settings): 52 s (bands at 18 k-points) and 88 s (bands at 12 k-points) on 16 vCPUs.", "r²SCAN+SOC single point with band energies, 10 runs (8 atoms, 64 k-points): from 15 s to 23 s (both of those: bands at 124 k-points) on 16 vCPUs (Intel Xeon), summing to 3.2 min.", "BoltzTraP2, band interpolation and Boltzmann transport, 3 runs (8 atoms, 6 bands): from 39 s to 73 s (both of those: 1,735 irreducible k-points) on 4 vCPUs (AMD EPYC), summing to 2.7 min.", "BoltzTraP2, band interpolation and search for valleys (8 atoms, 6 bands, 503 irreducible k-points): 23 s on 4 vCPUs (AMD EPYC).", "Together these used 2.4 vCPU-hours."]}}